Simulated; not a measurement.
{"formula": "VSe2", "space_group": "P2_1/m", "property": "relaxed structure and formation energy", "method": {"name": "r²SCAN+rVV10", "program": "dft", "known_error": "On layered crystals in our tests, it missed measured formation enthalpies by 0.08 eV per atom and volumes by 1.9% on average. Its competing phases and elements may have used any of our builds. Put on one zero, their energies agreed within 0.13 meV per atom in nine of ten, but about one magnetic run in fifty ended in another state."}, "notes": ["A learned potential took the relaxation's first steps, and DFT finished it. No distortion of lower symmetry was looked for, except any that an order of spins or orbitals brings, so the crystal may be unstable against one.", "The hull is built from a list of measured and predicted phases of these elements, in the same method. Most of those were relaxed by a learned potential and then loosely by DFT, which in a few left the potential's cell as it was.", "In our tests the cohesive energies of 22 transition metals missed by 0.4 eV per atom on average, and a compound carries its elements' errors in proportion.", "The states at the Fermi level are averaged over about 0.1 eV.", "A label such as V1 counts that element's sites, in the structure's order.", "The formation energy is relative to bcc V and trigonal Se.", "Without a U, r²SCAN+rVV10 can turn an insulating sulfide or selenide with moments into a metal, as r²SCAN did GaV₄S₈ in our tests, though most such metals had no gap in HSE06 either.", "r²SCAN+rVV10 can give a metal moments that are too large, or that the real one lacks, and can choose the wrong order."], "caution": "Some of these results are doubtful; see the notes after them.", "values": {"formation_energy_eV_per_atom": -0.845, "energy_above_hull_meV_per_atom": 12, "cohesive_energy_eV_per_atom": 4.29, "band_gap_eV": 0.0, "states_at_fermi_level_per_eV_per_atom": 0.28, "unenhanced_sommerfeld_coefficient_mJ_per_K2_per_mol_of_atoms": 0.67, "density_g_per_cm3": 5.57, "volume_Å3_per_atom": 20.76, "magnetic_order": "ferromagnetic", "kind_of_order_is_decided_in_this_method": false, "net_moment_μB_per_formula_unit": 1.08, "dimensions_of_bonding": 2, "is_polar": false, "nearest_neighbours_Å": {"V–Se": 2.46}, "neighbours": {"V1": "6 Se at 2.46 to 2.55 Å and 2 V at 3.27 Å [VSe₆ octahedron, angles 85 to 97°]", "V2": "6 Se (1 at 2.46, 4 at 2.49 and 1 at 2.55 Å) and 4 V (2 at 3.29 and 2 at 3.38 Å) [VSe₆ octahedron, angles 85 to 97°]", "Se1": "3 V (1 at 2.46 and 2 at 2.49 Å)", "Se2": "3 V (2 at 2.49 and 1 at 2.55 Å)", "Se3": "3 V (2 at 2.48 and 1 at 2.55 Å)", "Se4": "3 V (1 at 2.46 and 2 at 2.49 Å)"}, "lowest_mixture_of_other_formulas": [{"formula": "V5Se8", "space_group": "C2/m", "share_of_atoms": 0.747, "formation_energy_eV_per_atom": -0.987, "structure_is_from": "the Materials Project"}, {"formula": "V2Se9", "space_group": "C2/c", "share_of_atoms": 0.253, "formation_energy_eV_per_atom": -0.471, "structure_is_from": "the Materials Project"}], "energy_above_that_mixture_meV_per_atom": 12}, "structure": {"cell": {"a": 5.942, "b": 3.378, "c": 12.575, "beta": 99.25}, "sites": [["V", "2e", 0.2365, 0.25, 0.0019], ["V", "2e", 0.7629, 0.25, 0.502], ["Se", "2e", 0.1281, 0.25, 0.6262], ["Se", "2e", 0.3772, 0.25, 0.3792], ["Se", "2e", 0.5412, 0.25, 0.88], ["Se", "2e", 0.9582, 0.25, 0.127]], "relaxed_in": "r²SCAN+rVV10", "before_relaxation": {"source": "a calculated one from the Open Quantum Materials Database", "space_group": "P6_3/mmc", "cell": {"a": 3.326, "c": 19.109}, "sites": [["V", "2a", 0, 0, 0], ["Se", "4f", "1/3", "2/3", 0.0826]]}}, "notes_on_the_results": {"notes": ["The crystal's relaxation began in space group P6_3/mmc with 6 atoms in the primitive cell, and didn't keep that symmetry.", "Through its 6 Se, each V shares edges with 6 V.", "The strongest bonds, judged by their lengths, form layers, and the shortest contact between those is Se–Se at 3.64 Å.", "Another structure of this formula, one built by analogy with a form of TaSe₂, in space group R3m, lies 6 meV per atom below the crystal. That structure has a formation energy of −0.851 eV per atom and 20.6 Å³ per atom, and is listed with 3 atoms in its primitive cell. On its own mesh of k-points, that structure's gap is 0.3 eV in r²SCAN+rVV10 (a full calculation may find another magnetic order, and a gap that differs by about 1 eV).", "Another structure of this formula, one from the Materials Project in space group P-3m1, lies 1 meV per atom below the crystal, which counts as a tie, and has nearly the same volume.", "The magnetic order is undecided, since an order that lay near or below parallel spins in rougher runs has no final run on this structure."]}, "run_times": {"relaxation_and_ground_state": ["The learned potential PET-OMat, first guess at the structure, which DFT may not use (6 atoms): 10 s on 4 vCPUs (AMD EPYC).", "r²SCAN+rVV10 single point, 11 runs (6 atoms): from 7 s (363 k-points, light settings) to 15 s (576 k-points, spin-polarised, light settings) on 4 vCPUs (AMD EPYC), summing to 2.0 min.", "r²SCAN+rVV10 single point, 12 runs (spin-polarised): from 8 s (12 atoms, 108 k-points, light settings) to 36 s (24 atoms, 144 k-points, light settings) on 16 vCPUs (AMD EPYC), summing to 4.2 min.", "r²SCAN+rVV10 relaxation, 12 runs (spin-polarised): from 11 s (6 atoms, 1,024 k-points, 4 steps) to 2.1 min (24 atoms, 256 k-points, 4 steps) on 16 vCPUs (AMD EPYC), summing to 13 min.", "r²SCAN+rVV10 single point with band energies (12 atoms, 378 k-points, bands at 257 k-points, spin-polarised): 47 s on 16 vCPUs (AMD EPYC).", "Together these used 4.8 vCPU-hours."]}}